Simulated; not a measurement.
{"formula": "Y4RhIn", "space_group": "C2/c", "property": "relaxed structure and formation energy", "method": {"name": "r²SCAN", "program": "dft", "known_error": "On alloys and other crystals with few anions or none in our tests, it missed measured formation enthalpies by 0.05 eV per atom and volumes by 1.5% on average. Its competing phases and elements may have used any of our builds. Put on one zero, their energies agreed within 0.13 meV per atom in nine of ten, but about one magnetic run in fifty ended in another state."}, "notes": ["A learned potential took the relaxation's first steps, and DFT finished it. No distortion of lower symmetry was looked for, except any that an order of spins or orbitals brings, so the crystal may be unstable against one.", "The hull is built from a list of measured and predicted phases of these elements, in the same method. Most of those were relaxed by a learned potential and then loosely by DFT, which in a few left the potential's cell as it was.", "In our tests the cohesive energies of 22 transition metals missed by 0.4 eV per atom on average, and a compound carries its elements' errors in proportion.", "The states at the Fermi level are averaged over about 0.1 eV.", "A label such as Y1 counts that element's sites, in the structure's order.", "The formation energy is relative to hcp Y (ferromagnetic in r²SCAN, unlike the real metal; the moments lower that metal by about 40 meV per Y atom), fcc Rh and tetragonal In."], "caution": "Some of these results are doubtful; see the notes after them.", "values": {"formation_energy_eV_per_atom": -0.529, "energy_above_hull_meV_per_atom": 78, "cohesive_energy_eV_per_atom": 4.58, "band_gap_eV": 0.0, "states_at_fermi_level_per_eV_per_atom": 0.77, "unenhanced_sommerfeld_coefficient_mJ_per_K2_per_mol_of_atoms": 1.82, "density_g_per_cm3": 5.7, "volume_Å3_per_atom": 27.83, "magnetic_order": "ferromagnetic", "kind_of_order_is_decided_in_this_method": false, "net_moment_μB_per_formula_unit": 0.19, "dimensions_of_bonding": 3, "is_polar": false, "nearest_neighbours_Å": {"Y–Rh": 2.81, "Y–In": 3.2}, "neighbours": {"Y1": "2 Rh at 2.81 and 2.82 Å (66° apart), 2 In at 3.22 and 3.33 Å and 8 Y at 3.44 to 3.88 Å", "Y2": "2 Rh at 2.99 and 3.09 Å, 3 In (1 at 3.20, 1 at 3.32 and 1 at 3.89 Å) and 8 Y at 3.52 to 3.88 Å", "Rh": "8 Y at 2.81 to 3.09 Å and 2 Rh at 3.07 Å", "In": "10 Y (8 at 3.20 to 3.33 and 2 at 3.89 Å)"}, "lowest_mixture_of_other_formulas": [{"formula": "Y14Rh3In3", "space_group": "P4_2/nmc", "share_of_atoms": 0.496, "formation_energy_eV_per_atom": -0.561, "structure_is_from": "the Materials Project"}, {"formula": "Y8RhIn3", "space_group": "P6_3mc", "share_of_atoms": 0.255, "formation_energy_eV_per_atom": -0.57, "structure_is_by_analogy": true}, {"formula": "Y21Rh10In4", "space_group": "I4/mcm", "share_of_atoms": 0.248, "formation_energy_eV_per_atom": -0.734, "structure_is_by_analogy": true}], "energy_above_that_mixture_meV_per_atom": 77}, "structure": {"cell": {"a": 8.785, "b": 12.965, "c": 6.143, "beta": 107.31}, "sites": [["Y", "8f", 0.1092, 0.168, 0.0464], ["Y", "8f", 0.2121, 0.4213, 0.394], ["Rh", "4e", 0, 1.0007, 0.25], ["In", "4e", 0, 0.625, 0.25]], "relaxed_in": "r²SCAN", "before_relaxation": {"source": "a calculated one from the Alexandria database", "space_group": "C2/c", "cell": {"a": 8.814, "b": 13.048, "c": 6.095, "beta": 107.55}, "sites": [["Y", "8f", 0.1094, 0.1701, 0.0493], ["Y", "8f", 0.2134, 0.4208, 0.3883], ["Rh", "4e", 0, 0.9998, 0.25], ["In", "4e", 0, 0.6237, 0.25]]}}, "notes_on_the_results": {"notes": ["The crystal lies 78 meV per atom above another structure of this formula, one built by analogy with a form of Tb₄RhIn, in space group F-43m. That structure has a formation energy of −0.607 eV per atom and 26.7 Å³ per atom, and is listed with 24 atoms in its primitive cell. On its own mesh of k-points, that structure's gap is zero in r²SCAN.", "The magnetic order is undecided, since a rougher run with opposed spins, which are slight within the atomic spheres, ended near or below parallel spins and wasn't followed up. DFT often gives a metal weak moments that the real one lacks, so this one's may not be real."]}, "run_times": {"relaxation_and_ground_state": ["The learned potential PET-MAD, first guess at the structure, which DFT may not use (12 atoms): 16 s on 4 vCPUs (AMD EPYC).", "r²SCAN single point, 2 runs (12 atoms): 18 s (96 k-points, light settings) and 58 s (30 k-points, spin-polarised) on 4 vCPUs (Intel Xeon).", "r²SCAN single point, 11 runs (12 atoms): from 13 s to 2.0 min (both of those: 96 k-points, spin-polarised, light settings) on 16 vCPUs (Intel Xeon), summing to 8.6 min.", "r²SCAN relaxation, 3 runs (12 atoms, 5 steps): from 25 s (135 k-points) to 95 s (135 k-points, spin-polarised) on 16 vCPUs (Intel Xeon), summing to 2.6 min.", "r²SCAN single point with band energies (12 atoms, 288 k-points, bands at 219 k-points, spin-polarised): 2.1 min on 16 vCPUs (Intel Xeon).", "Together these used 3.7 vCPU-hours."]}}